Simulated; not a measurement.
{"subject": "Segregation of O as an interstitial to the Σ5 (210)[001] symmetric tilt boundary of TiN (rock salt)", "series": ["Guests as interstitials at the Σ5 (210)[001] symmetric tilt boundary of TiN (rock salt), in which the guest changes", "O as an interstitial at the grain boundaries of TiN (rock salt), in which the boundary changes"], "method": "Plane-wave PAW r²SCAN, at a cutoff of 540 eV, with no spin–orbit coupling, zero-point energy or entropy. The periodic cell has 208 sites and one guest for every 0.80 nm² of the boundary, 8.5 Å from its images. Its size is fixed, and its second boundary, whose atoms are held, is 13.3 Å away. The learned potential PET-MAD proposed forms at the boundary from 52 starts. r²SCAN relaxed 4 of those forms, mostly the likeliest to be lowest. The perfect crystal, in a cell of 128 sites, was searched likewise. Throughout, the perfect crystal included, the guest is an added atom. It may prefer another sort of site, which isn't compared here. A guest beside a vacancy wasn't tried, and a large one may lie lower there. Relaxations ran to 0.015 eV/Å, looser than the program's default, on 5 k-points with a Gaussian smearing of 0.25 eV. Each energy is a single point on 28 k-points, at a smearing of 0.15 eV, with a search for lower electronic states, extrapolated to no smearing. In those the program solves a few k-points and interpolates to the rest, which isn't its default, and the search's trials take a coarser mesh. The other cells' meshes are about as dense. The other methods are such single points on r²SCAN's lowest structures, scaled to their own volume of TiN: PBEsol (510 eV, lengths × 0.9931) and RPBE (510 eV, lengths × 1.01). Neighbours are an element's atoms up to 1.25 times as far as its nearest. A segregation energy is a form's energy less that of the guest's lowest form in the perfect crystal, so a negative one means that the boundary binds it. Whether the guest would dissolve or precipitate isn't tested.", "known_errors": "In our tests on 6 cases in conducting compounds, twice the area moved the lowest segregation energy by 0.03 eV on average (3% of the mean size, and at most 0.05 eV), and the change in the work of separation by 0.02 eV on average (2% of the mean size, and at most 0.03 eV). Harder searches on other potentials found a form over 0.05 eV lower, in the bulk or at the boundary, in 1 of 20 random cases, and on the faces in 1 of 20. The wider cells were of NiAl, RuAl and TiN, the searches were in those, ZrN and TaN, and neither had a silicide or an antisite. An added guest in a conducting compound has many forms. ", "lab_check": "Too few measurements could be compared to pass or fail our segregation energies in conducting compounds. Against the only one, a loosely measured free energy in NiAl, r²SCAN bound the guest too strongly, by 438% of the measured size.", "clean_boundary": {"method": "r²SCAN", "crystal": "rock salt", "sigma": 5, "disorientation_deg": 36.87, "energy_J_m2": 1.81, "excess_volume_A": 0.96, "work_of_separation_J_m2": 2.73, "roomiest_hole_radius_A": 2.38, "roomiest_hole_radius_in_the_bulk_A": 1.83, "repeat_in_coincidence_cells": 1, "found_by": "A search of 659 trials on interatomic potentials, ranked by the learned PET-MAD, varied the grains' slide, the boundary's number of atoms and its repeat, at the crystal's composition. r²SCAN relaxed the lowest candidates, and this is the lowest of those that ended soundly, or the simplest that ties with it."}, "in_the_perfect_crystal": [{"form": "interstitial", "r²SCAN": {"nearest_site_of_the_clean_cell_A": 1.83, "guest_to_neighbours_A": {"Ti": [1.89, 1.89, 1.89, 1.89], "N": [2.14, 2.14, 2.14, 2.14]}, "guest_Voronoi_volume_A3": 6.9, "largest_move_of_the_host_A": 0.31, "guest_Bader_charge_e": -1.13}}, {"form": "interstitial", "r²SCAN": {"nearest_site_of_the_clean_cell_A": 0.78, "guest_to_neighbours_A": {"N": [1.38]}, "guest_Voronoi_volume_A3": 8.1, "largest_move_of_the_host_A": 0.6, "guest_Bader_charge_e": -0.94, "above_the_lowest_eV": 0.82}}], "at_the_boundary": [{"form": "interstitial, 0.3 Å from the plane", "such_places_per_nm2": 9.99, "r²SCAN": {"nearest_site_of_the_clean_cell_A": 1.95, "guest_to_neighbours_A": {"Ti": [1.78, 1.92]}, "guest_Voronoi_volume_A3": 14.1, "largest_move_of_the_host_A": 0.26, "guest_Bader_charge_e": -1.15, "segregation_energy_eV": -5.43}}, {"form": "interstitial, on the plane", "such_places_per_nm2": 9.99, "r²SCAN": {"nearest_site_of_the_clean_cell_A": 2.16, "guest_to_neighbours_A": {"Ti": [2.12, 2.12, 2.13, 2.13], "N": [2.39, 2.4, 2.48, 2.48]}, "guest_Voronoi_volume_A3": 12.9, "largest_move_of_the_host_A": 0.24, "guest_Bader_charge_e": -1.24, "segregation_energy_eV": -4.81}}, {"form": "on a site of N, whose atom it has pushed into a hole, 1.9 Å from the plane", "such_places_per_nm2": 9.99, "r²SCAN": {"site_without_the_guest": {"neighbours": "5 Ti at a mean 2.07 Å", "Voronoi_volume_A3": 12.5}, "guest_off_that_site_A": 0.4, "guest_to_neighbours_A": {"Ti": [1.99, 2.01, 2.01, 2.22, 2.22], "N": [2.5, 2.68, 2.82, 2.82, 2.87, 2.87, 2.91, 2.98, 2.98]}, "guest_Voronoi_volume_A3": 10.0, "largest_move_of_the_host_but_for_the_pushed_atom_A": 0.78, "guest_Bader_charge_e": -1.37, "segregation_energy_eV": -4.14}}, {"form": "on a site of N, whose atom it has pushed into a hole, 1.0 Å from the plane", "such_places_per_nm2": 9.99, "r²SCAN": {"site_without_the_guest": {"neighbours": "5 Ti at a mean 2.08 Å", "Voronoi_volume_A3": 11.7}, "guest_to_neighbours_A": {"Ti": [2.05, 2.08, 2.2, 2.2, 2.21]}, "guest_Voronoi_volume_A3": 12.1, "largest_move_of_the_host_but_for_the_pushed_atom_A": 0.32, "guest_Bader_charge_e": -1.42, "segregation_energy_eV": -3.76}}], "lowest_form": {"segregation_energy_eV": {"r²SCAN": -5.43, "PBEsol": -5.21, "RPBE": -5.0}, "agreement": "The methods agree on the sign. In r²SCAN, PBEsol and RPBE the boundary binds the guest. They span 0.43 eV, or 8% of the largest."}, "cohesion": {"method": "The cell is parted at the weakest cut that was found for the clean boundary (others may be as weak) by 13 Å of vacuum, with a dipole correction, and relaxed. The change in the work of separation is the guest's energy on the faces less that in its lowest form at the boundary (Rice and Wang's measure), so a positive one strengthens it and a negative one embrittles it. This is ideal brittle parting, with no plasticity, and it matters only as far as the guest gathers there. r²SCAN relaxed 1 of the potential's forms on the faces.", "lab_check": "Too few measurements could be compared to pass or fail our changes to cohesion in conducting compounds. r²SCAN had the right sign for 0 of 2 guests that mechanical tests find to strengthen NiAl's boundaries, or for 2 of 2 with the guest left where the cut finds it. No other compound was checked.", "with_the_guest_in_its_lowest_form_on_or_just_under_either_face": {"form": "added, 0.8 Å beyond the outermost plane of a face that ends in N and Ti", "r²SCAN": {"guest_to_neighbours_A": {"Ti": [1.8, 1.89]}, "largest_move_of_the_host_A": 0.45, "guest_Bader_charge_e": -1.11, "change_in_work_function_eV": 0.55, "segregation_energy_eV": -6.52}, "change_in_work_of_separation_eV_per_guest": {"r²SCAN": -1.09, "PBEsol": -1.09, "RPBE": -1.19}, "at_this_coverage": {"r²SCAN": {"J_m2": -0.22, "percent_of_the_clean_work": -8.0}}, "agreement": "The methods agree on the sign. In r²SCAN, PBEsol and RPBE it lowers the work of separation of the boundary. They span 0.10 eV, or 8% of the largest."}, "with_the_guest_left_where_that_cut_finds_it": "the same form"}, "structure": {"about": "The lowest form at the boundary, relaxed in r²SCAN, in Å, from the guest outwards. The boundary is normal to z.", "cell": [[8.464, 0.0, 0.0], [0.0, 9.463, 0.0], [0.0, 0.0, 26.529]], "atoms": "O 0.00 0.00 0.00; Ti 0.00 -0.92 -1.53; Ti 0.00 1.82 -0.59; N 0.00 -0.90 2.37; N 0.00 2.14 1.40; N 0.00 0.93 -2.53; N -2.14 -0.99 -1.59; N 2.14 -0.99 -1.59; N 0.00 -2.82 -0.64; Ti 0.00 -2.59 1.38; N -2.12 1.94 -0.62; N 2.13 1.94 -0.62; Ti 0.00 0.94 3.14; Ti -2.11 2.13 1.38; Ti 2.11 2.13 1.38; Ti -2.10 -0.92 2.42; Ti 2.11 -0.92 2.42; Ti -2.13 0.85 -2.45; Ti 2.13 0.85 -2.45; Ti -2.12 -2.70 -0.67; Ti 2.12 -2.70 -0.67; N -2.11 -2.66 1.34; N 2.11 -2.66 1.34; N -2.11 1.03 3.16; N 2.12 1.03 3.16; N 0.00 -1.93 -3.46; N 0.00 3.72 -1.54; Ti 0.00 0.00 -4.42; Ti 0.00 2.79 -3.49; Ti -2.08 -1.96 -3.49; Ti 2.08 -1.96 -3.49; Ti 0.00 3.84 2.42; Ti 0.00 -3.87 -2.41; Ti -2.07 3.71 -1.69; Ti 2.07 3.71 -1.69; Ti 0.00 -1.86 4.21; Ti -4.23 -1.03 -1.72; Ti -4.23 2.05 -0.65; N 0.00 -3.68 3.17; N -4.23 -0.87 2.24; N -2.11 -0.02 -4.39; N 2.12 -0.02 -4.39; N -4.23 2.05 1.34; N -2.11 2.81 -3.44; N 2.12 2.81 -3.44; N -2.12 3.87 2.25; N 2.12 3.87 2.25; N -4.23 0.93 -2.45; N -2.11 -3.81 -2.46; N 2.12 -3.81 -2.46; N -2.12 -1.83 4.16; N 2.12 -1.83 4.16; N 0.00 2.91 4.16; N -4.23 -2.78 -0.62; N 0.00 0.07 5.10; Ti -4.23 -2.61 1.37; Ti -4.23 0.94 3.13; Ti -2.12 -3.79 3.14; Ti 2.12 -3.79 3.14; Ti -2.12 2.89 4.19; Ti 2.12 2.89 4.19; Ti -2.11 0.11 5.11; Ti 2.12 0.11 5.11; N 0.00 1.87 -5.37; N -4.23 -1.92 -3.45; N -4.23 3.76 -1.54; Ti -2.11 1.90 -5.32; Ti 2.11 1.90 -5.32; Ti 0.00 -2.85 -5.34; Ti -4.23 0.02 -4.41; Ti -4.23 2.80 -3.47; Ti -4.23 3.81 2.41; Ti -4.23 -1.85 4.18; Ti -4.23 -3.89 -2.42; Ti 0.00 1.98 6.03; N 0.00 -0.96 -6.29; N 0.00 4.72 -4.38; N -2.11 -2.85 -5.38; N 2.12 -2.85 -5.38; N -4.23 -3.70 3.16; N -4.23 2.90 4.15; N -4.23 0.07 5.09; N 0.00 -2.78 6.10; Ti -2.12 -0.95 -6.29; Ti 2.12 -0.95 -6.29; N -2.11 1.96 6.08; N 2.12 1.96 6.08; Ti -2.12 -4.72 -4.39; Ti 2.12 -4.72 -4.39; Ti 0.00 -4.62 5.11; Ti -2.12 -2.76 6.03; Ti 2.12 -2.76 6.03; Ti 0.00 -0.88 7.00; N -4.23 1.88 -5.37; N -2.12 -4.66 5.09; N 2.12 -4.66 5.09; Ti 0.00 0.93 -7.24; Ti 0.00 3.77 -6.29; N -2.11 -0.88 6.99; N 2.12 -0.88 6.99; Ti -4.23 -2.84 -5.32; N -2.11 0.95 -7.20; N 2.12 0.95 -7.20; Ti -4.23 1.97 6.02; N -2.11 3.78 -6.29; N 2.12 3.78 -6.29; N -4.23 -0.95 -6.29; N -4.23 4.71 -4.38; N -4.23 -2.78 6.08; N 0.00 1.01 7.91; N 0.00 3.85 6.99; Ti -4.23 -4.63 5.10; N 0.00 -3.79 -7.21; Ti -4.23 -0.88 6.99; Ti -2.11 3.85 6.99; Ti 2.12 3.85 6.99; Ti -2.12 0.99 7.96; Ti 2.12 0.99 7.96; Ti 0.00 -1.92 -8.17; Ti -4.23 0.93 -7.25; Ti -2.11 -3.80 -7.25; Ti 2.12 -3.80 -7.25; Ti -4.23 3.78 -6.29; N -2.11 -1.88 -8.19; N 2.12 -1.88 -8.19; N 0.00 2.85 -8.19; Ti 0.00 -3.74 7.96; Ti -2.12 2.81 -8.18; Ti 2.12 2.81 -8.18; N -2.11 -3.73 7.91; N 2.12 -3.73 7.91; N -4.23 1.01 7.90; N -4.23 3.85 6.99; N 0.00 -1.84 8.90; N 0.00 0.03 -9.13; N -4.23 -3.79 -7.20; Ti -2.11 -1.87 8.88; Ti 2.12 -1.87 8.88; Ti 0.00 2.86 8.88; Ti -2.12 0.04 -9.10; Ti 2.12 0.04 -9.10; Ti -4.23 -1.92 -8.17; N -2.11 2.89 8.89; N 2.12 2.89 8.89; N -4.23 2.85 -8.19; Ti -4.23 -3.74 7.96; Ti 0.00 0.08 9.80; N -4.23 -1.84 8.89; N -2.11 0.06 9.83; N 2.12 0.06 9.83; N -4.23 0.02 -9.13; Ti 0.00 -4.69 -9.10; Ti -4.23 2.86 8.88; Ti 0.00 2.01 -10.14; N -2.11 -4.71 -9.13; N 2.12 -4.71 -9.13; N 0.00 -2.82 -10.11; N -2.11 1.91 -10.11; N 2.12 1.91 -10.11; Ti -4.23 0.07 9.80; Ti -2.11 -2.73 -10.15; Ti 2.12 -2.73 -10.15; N 0.00 -4.68 9.84; Ti 0.00 -0.87 -10.87; N 0.00 1.93 10.82; Ti -2.11 -4.66 9.80; Ti 2.12 -4.66 9.80; Ti -4.23 -4.69 -9.10; Ti -4.23 2.01 -10.14; Ti 0.00 -2.72 10.85; Ti -2.11 2.02 10.85; Ti 2.12 2.02 10.85; N -2.11 -0.91 -11.03; N 2.12 -0.91 -11.03; N -4.23 -2.82 -10.11; N -2.11 -2.80 10.81; N 2.12 -2.80 10.81; N 0.00 3.82 -11.03; N -4.23 -4.68 9.83; Ti -4.23 -0.87 -10.87; Ti -2.11 3.86 -10.88; Ti 2.12 3.86 -10.88; N 0.00 -0.91 11.73; N -4.23 1.93 10.81; Ti -2.11 -0.86 11.57; Ti 2.12 -0.86 11.57; Ti -4.23 -2.71 10.85; N 0.00 0.91 -11.93; Ti -2.11 0.82 -11.90; Ti 2.12 0.82 -11.90; Ti 0.00 3.87 11.57; N -4.23 3.82 -11.03; N -4.23 -0.91 11.73; N -2.11 3.82 11.73; N 2.12 3.82 11.73; Ti 0.00 -3.91 -11.90; Ti 0.00 0.82 12.60; N -4.23 0.91 -11.93; N -2.11 -3.82 -11.93; N 2.12 -3.82 -11.93; N -2.11 0.91 12.63; N 2.12 0.91 12.63; Ti -4.23 3.87 11.57; N 0.00 -3.82 12.63; Ti -4.23 -3.91 -11.90; Ti -4.23 0.82 12.60; Ti -2.11 -3.91 12.60; Ti 2.12 -3.91 12.60; N -4.23 -3.82 12.63"}, "run_times": ["relaxations with the learned potential PET-MAD, which propose the guest's sites, 4 runs (128 to 208 atoms): 122 to 467 s each on 16 vCPUs (AMD EPYC, Intel Xeon).", "r²SCAN relaxation, 4 runs (128 to 129 atoms): 118 to 305 s each on 8 vCPUs (AMD EPYC, Intel Xeon).", "r²SCAN single point, with a search for lower electronic states, in the DFT code (128 atoms): 39 s on one H200.", "r²SCAN single point, with a search for lower electronic states, in the DFT code, 2 runs (129 atoms): 374 to 945 s each on 16 vCPUs (Intel Xeon).", "PBEsol stresses of the perfect crystal, for its lattice, in the DFT code (2 atoms): 5 s on 16 vCPUs (AMD EPYC).", "PBEsol single point, with a search for lower electronic states, in the DFT code (129 atoms): 236 s on 16 vCPUs (Intel Xeon).", "PBEsol single point, with a search for lower electronic states, in the DFT code (128 atoms): 24 s on one H200.", "RPBE stresses of the perfect crystal, for its lattice, in the DFT code (2 atoms): 5 s on 16 vCPUs (AMD EPYC).", "RPBE single point, with a search for lower electronic states, in the DFT code (129 atoms): 738 s on 16 vCPUs (Intel Xeon).", "RPBE single point, with a search for lower electronic states, in the DFT code (128 atoms): 25 s on one H200.", "r²SCAN relaxation, 3 runs (208 atoms): 218 to 1,088 s each on 16 vCPUs (AMD EPYC, AMD EPYC 9755).", "r²SCAN relaxation, 7 runs (208 to 209 atoms): 14 to 30 s each on one H100.", "r²SCAN single point, with a search for lower electronic states, in the DFT code, 7 runs (208 to 209 atoms): 55 to 88 s each on one H100.", "PBEsol single point, with a search for lower electronic states, in the DFT code, 4 runs (208 to 209 atoms): 31 to 46 s each on one H100.", "RPBE single point, with a search for lower electronic states, in the DFT code, 4 runs (208 to 209 atoms): 30 to 48 s each on one H100."]}